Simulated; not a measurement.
{"title": "The residual resistivity of amorphous CuAl2", "composition, at.%": {"Cu": 33.3, "Al": 66.7}, "the perfect crystal": "CuAl2 (θ phase), I4/mcm (140)", "series": ["The residual resistivity of amorphous Cu–Al", "The residual resistivity of CuAl2 (θ phase) as it loses its order", "The residual resistivity of amorphous aluminides"], "method": "The Kubo–Greenwood formula, summed by our own script on the levels and velocities of plane-wave PAW DFT in VASP 6.6.1, in r²SCAN, PBEsol and LDA, all on structures that PBEsol relaxed at 400 eV on 2×2×2 k-points. Each method has one self-consistent run on each cell, on 8 other inequivalent k-points, at 400 eV, with a Gaussian smearing of 0.1 eV and the PBE PAW datasets Al and Cu. The runs have no spin, and no moments were tried. A periodic cell conducts perfectly by itself, so each one's conductivity, as a mean over directions, was summed with an added scattering rate η of 0.1 to 0.5 eV (a Lorentzian's half width), and fitted to 1/(ρ + aη) + cη. The result is the cells' mean ρ, and the extrapolation is our own. The atoms are at rest, so it leaves out phonons, as well as grain boundaries, surfaces, spin–orbit coupling and localisation beyond the cell.", "structures found by": "Three glasses of 141 atoms in a cube were quenched on the learned potential PET-MAD-XS, which has no spin, with every mass set to 40 u. Each random packing was held at 2400 K for 4 ps, cooled to 720 K at a fixed volume, in 20 ps, and then further at zero pressure. The learned potential PET-MAD relaxed its atoms, and PBEsol then relaxed those and its volume. That is a far faster quench than any real one, and a deposited film may be less dense, differently ordered, partly crystalline or of several phases.", "our tests": "We haven't tested the size of the glass's cell, or the speed of its quench.", "lab check": "This method missed its lab check on glasses. r²SCAN (or PBEsol, for one with moments) was off by a factor of 1.5 on average, where our limit for passing is 1.35, against the measured resistivities of 14 amorphous alloys of transition metals with Si, Al or N. It was too low for 12 of them, and sevenfold too low for the richest in Si. It also put two of Ti with Si in the wrong order, among three pairs that differ only in composition. All were of two elements, only one had N, and none had Cu, Ru, Rh, Ir, B, C, O or two transition metals.", "results": {"r²SCAN": {"the residual resistivity, in µΩ·cm": 38.5, "the same from each cell alone, µΩ·cm": [40.2, 37.2, 38.1], "the same from η of 0.2 to 0.6 eV, µΩ·cm": 42.3, "states at the Fermi level, per eV and atom": 0.32, "the perfect crystal's states there": 0.29, "energy over the perfect crystal, eV per atom": 0.114}, "PBEsol": {"the residual resistivity, in µΩ·cm": 34.9, "the same from each cell alone, µΩ·cm": [37.5, 33.4, 33.7], "the same from η of 0.2 to 0.6 eV, µΩ·cm": 37.9, "states at the Fermi level, per eV and atom": 0.34, "the perfect crystal's states there": 0.31, "energy over the perfect crystal, eV per atom": 0.119}, "LDA": {"the residual resistivity, in µΩ·cm": 34.1, "the same from each cell alone, µΩ·cm": [36.9, 32.6, 33.0], "the same from η of 0.2 to 0.6 eV, µΩ·cm": 37.1, "states at the Fermi level, per eV and atom": 0.34, "the perfect crystal's states there": 0.31, "energy over the perfect crystal, eV per atom": 0.124}}, "the methods' range, as % of their mean": 12, "each element's rough share of the states at the Fermi level within the atoms' spheres, in r²SCAN, %": {"Cu": 57, "Al": 43}, "the relaxed cells, in PBEsol": {"density, g/cm³": 4.41, "the perfect crystal's density, g/cm³": 4.49, "swelling over the perfect crystal with as many atoms, % by volume (unsure by 0.5 points or more)": 1.9, "shortest and typical distance from an atom of the first element to the nearest of the second, Å": {"Cu–Cu": [2.4, 2.53], "Cu–Al": [2.36, 2.46], "Al–Al": [2.53, 2.69]}}, "the first cell": {"vectors, Å": [[12.774, 0.0, 0.0], [0.0, 12.774, 0.0], [0.0, 0.0, 12.774]], "atoms, Å": [["Al", 4.6, 5.66, 2.52], ["Al", 1.51, 0.11, 8.96], ["Al", 1.85, 0.65, 2.56], ["Al", 3.08, 10.5, 8.9], ["Al", 10.61, 6.75, 1.74], ["Al", 7.99, 5.89, 10.97], ["Al", 0.79, 0.29, 6.15], ["Al", 2.88, 8.91, 2.92], ["Al", 10.54, 0.33, 11.65], ["Al", 10.9, 10.64, 3.88], ["Al", 10.99, 12.18, 6.03], ["Al", 9.99, 7.18, 8.33], ["Al", 2.58, 10.99, 0.69], ["Al", 5.9, 5.72, 0.08], ["Al", 10.23, 1.82, 7.25], ["Al", 10.29, 5.36, 12.28], ["Al", 5.5, 1.13, 1.63], ["Al", 4.32, 11.75, 2.74], ["Al", 5.48, 3.3, 4.04], ["Al", 5.05, 1.18, 11.59], ["Al", 0.63, 5.96, 5.02], ["Al", 12.17, 1.82, 2.2], ["Al", 8.43, 3.2, 9.16], ["Al", 4.43, 9.75, 11.65], ["Al", 3.37, 3.84, 9.44], ["Al", 8.84, 11.35, 10.2], ["Al", 0.7, 4.4, 2.65], ["Al", 8.6, 6.06, 6.2], ["Al", 1.38, 4.31, 11.37], ["Al", 0.67, 7.75, 1.63], ["Al", 3.35, 3.01, 2.33], ["Al", 11.88, 8.23, 12.2], ["Al", 8.05, 9.24, 7.6], ["Al", 12.17, 11.16, 10.58], ["Al", 12.53, 8.53, 9.46], ["Al", 9.78, 8.77, 10.56], ["Al", 7.66, 1.13, 7.73], ["Al", 0.47, 10.7, 7.84], ["Al", 7.78, 12.16, 0.02], ["Al", 9.39, 2.85, 11.67], ["Al", 5.85, 5.85, 5.01], ["Al", 0.66, 10.41, 2.81], ["Al", 8.78, 9.02, 3.33], ["Al", 9.57, 1.26, 1.24], ["Al", 12.16, 5.95, 10.43], ["Al", 5.53, 8.44, 3.4], ["Al", 0.7, 0.2, 12.75], ["Al", 12.08, 8.6, 6.54], ["Al", 5.55, 9.36, 6.18], ["Al", 9.01, 8.8, 0.59], ["Al", 11.0, 4.48, 7.64], ["Al", 3.2, 4.72, 4.76], ["Al", 2.34, 5.43, 0.84], ["Al", 3.22, 7.83, 9.97], ["Al", 4.69, 11.67, 5.34], ["Al", 3.73, 5.94, 7.58], ["Al", 8.43, 4.07, 1.29], ["Al", 2.63, 9.99, 6.11], ["Al", 7.53, 1.05, 10.63], ["Al", 7.26, 9.26, 11.42], ["Al", 3.54, 7.44, 5.17], ["Al", 2.36, 1.63, 11.08], ["Al", 1.65, 9.69, 11.17], ["Al", 4.27, 0.31, 9.07], ["Al", 5.71, 2.55, 9.05], ["Al", 11.39, 2.72, 9.58], ["Al", 6.54, 3.52, 11.48], ["Al", 6.02, 11.57, 10.57], ["Al", 6.26, 6.98, 7.42], ["Al", 8.53, 1.64, 5.03], ["Al", 11.6, 7.96, 3.95], ["Al", 3.73, 7.59, 0.31], ["Al", 11.48, 1.94, 4.92], ["Al", 6.32, 11.46, 7.9], ["Al", 3.34, 1.48, 4.68], ["Al", 5.22, 1.14, 6.65], ["Al", 10.62, 10.14, 8.29], ["Al", 7.28, 6.55, 2.65], ["Al", 8.02, 4.37, 4.04], ["Al", 12.07, 2.72, 12.27], ["Al", 8.79, 10.71, 5.47], ["Al", 3.88, 3.47, 12.42], ["Al", 7.34, 3.74, 6.73], ["Al", 1.13, 4.59, 7.36], ["Al", 2.56, 2.11, 7.31], ["Al", 6.81, 10.38, 1.7], ["Al", 4.68, 3.71, 6.73], ["Al", 1.11, 3.06, 5.05], ["Al", 5.65, 5.36, 9.61], ["Al", 5.65, 9.17, 9.14], ["Al", 11.5, 12.0, 1.47], ["Al", 1.66, 7.61, 7.31], ["Al", 7.8, 12.48, 3.25], ["Al", 11.11, 4.88, 3.84], ["Cu", 1.14, 2.81, 9.32], ["Cu", 3.06, 12.42, 6.99], ["Cu", 5.5, 7.48, 11.11], ["Cu", 12.69, 0.92, 10.57], ["Cu", 1.73, 5.85, 9.38], ["Cu", 3.62, 5.7, 11.25], ["Cu", 7.64, 7.75, 9.47], ["Cu", 11.18, 4.05, 1.46], ["Cu", 6.61, 10.53, 4.23], ["Cu", 7.37, 8.08, 5.17], ["Cu", 11.75, 12.69, 8.41], ["Cu", 9.87, 2.82, 3.18], ["Cu", 7.46, 1.9, 0.26], ["Cu", 3.18, 0.71, 0.51], ["Cu", 0.25, 10.62, 5.34], ["Cu", 8.98, 11.82, 7.68], ["Cu", 7.14, 12.49, 5.8], ["Cu", 11.07, 6.26, 5.93], ["Cu", 5.72, 3.61, 1.34], ["Cu", 5.13, 11.8, 0.27], ["Cu", 0.21, 10.4, 0.29], ["Cu", 1.21, 8.4, 4.65], ["Cu", 10.03, 4.81, 9.94], ["Cu", 4.54, 9.62, 1.39], ["Cu", 3.35, 11.98, 11.09], ["Cu", 8.02, 5.49, 8.49], ["Cu", 10.21, 0.28, 3.45], ["Cu", 12.41, 6.53, 8.03], ["Cu", 5.74, 0.81, 4.09], ["Cu", 9.75, 8.39, 5.83], ["Cu", 2.25, 6.44, 3.14], ["Cu", 10.36, 10.66, 12.3], ["Cu", 1.46, 2.74, 0.77], ["Cu", 9.38, 6.7, 3.97], ["Cu", 12.63, 12.62, 3.85], ["Cu", 12.61, 5.72, 0.25], ["Cu", 8.36, 6.44, 0.52], ["Cu", 9.8, 3.76, 5.64], ["Cu", 2.3, 11.83, 4.4], ["Cu", 11.24, 9.31, 1.73], ["Cu", 9.59, 0.89, 9.4], ["Cu", 7.41, 2.25, 2.76], ["Cu", 12.68, 2.41, 7.22], ["Cu", 1.47, 7.1, 11.73], ["Cu", 6.43, 8.09, 0.76], ["Cu", 9.23, 11.04, 1.83], ["Cu", 3.88, 8.41, 7.62]]}, "run_times": ["melting and quenching, on the learned potential PET-MAD-XS, 3 runs (141 atoms): 1,326 to 1,342 s each on 4 vCPUs (AMD EPYC, Intel Xeon).", "relaxations with the learned potential PET-MAD, and not DFT, 4 runs (141 to 210 atoms): 29 to 43 s each on 4 vCPUs (AMD EPYC, Intel Xeon).", "PBEsol relaxation, in VASP, 4 runs (141 to 210 atoms): 405 to 913 s each on 32 vCPUs (AMD EPYC, Intel Xeon).", "r²SCAN single point with optical matrix elements, in VASP, 6 runs (141 to 210 atoms): 612 to 2,431 s each on 32 vCPUs (AMD EPYC, Intel Xeon).", "PBEsol single point with optical matrix elements, in VASP, 6 runs (141 to 210 atoms): 444 to 2,149 s each on 32 vCPUs (AMD EPYC, Intel Xeon).", "LDA single point with optical matrix elements, in VASP, 6 runs (141 to 210 atoms): 437 to 1,854 s each on 32 vCPUs (AMD EPYC)."]}